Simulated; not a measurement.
{"formula": "C6H2KN3O7", "space_group": "P2_1/m", "property": "relaxed structure and formation energy", "method": {"name": "r²SCAN+rVV10", "program": "dft", "known_error": "On molecular and organic crystals with hydrogen in our tests, none with a Hubbard U, it put 14 formation energies 0.1 eV per atom below their measured enthalpies, and made volumes 5% too small, on average. Its competing phases and elements may have used one too. Put on one zero, their energies agreed within 0.13 meV per atom in nine of ten, but about one magnetic run in fifty ended in another state."}, "notes": ["The hull is built from a list of measured and predicted phases of these elements, in the same method. Most of those were relaxed by a learned potential and then loosely by DFT, which in a few left the potential's cell as it was.", "An organic compound can lie far above the hull and still keep, since its bonds change only over high barriers.", "The groups are judged by their atoms' distances, and leave out bonds to metals.", "A label such as C1 counts that element's sites, in the structure's order.", "The formation energy is relative to bcc K, graphite, O₂ molecules, N₂ molecules and H₂ molecules.", "Our list of phases has no other structure of this formula, so none was compared.", "The gap in r²SCAN+rVV10 is typically 20 to 30% too narrow, by our tests."], "values": {"formation_energy_eV_per_atom": -0.356, "energy_above_hull_meV_per_atom": 652, "cohesive_energy_eV_per_atom": 4.89, "band_gap_eV": 1.96, "gap_is_direct": true, "least_direct_gap_eV": 1.96, "density_g_per_cm3": 2.11, "volume_Å3_per_atom": 11.09, "magnetic_order": "none", "covalent_groups_of_non_metals_per_formula_unit": {"C6H2N3O7": 1}, "dimensions_of_bonding": 3, "is_polar": false, "nearest_neighbours_Å": {"C–H": 1.08, "C–O": 1.23, "O–N": 1.23, "C–C": 1.37, "K–O": 2.65}, "neighbours": {"K": "10 O at 2.65 to 3.00 Å", "C1 and C4": "2 C at 1.37 to 1.46 Å and 1 N at 1.43 to 1.44 Å", "C2": "1 O at 1.23 Å and 2 C at 1.46 Å", "C3": "1 H at 1.08 Å and 2 C at 1.37 and 1.39 Å (C–C–C 119°)", "O1": "1 C at 1.23 Å and 2 K at 2.65 and 2.93 Å", "O2 and O3": "1 N at 1.23 to 1.24 Å and 1 K at 2.80 to 2.98 Å", "O4": "1 N at 1.23 Å and 2 K at 2.75 and 3.00 Å", "N1 and N2": "2 O at 1.23 to 1.24 Å (123° apart) and 1 C at 1.43 to 1.44 Å", "H": "1 C at 1.08 Å"}, "shortest_distances_of_other_pairs_Å": {"K–N": 3.26, "K–C": 3.34}, "lowest_mixture_of_other_formulas": [{"formula": "KHCO3", "space_group": "P-1", "share_of_atoms": 0.316, "formation_energy_eV_per_atom": -1.664, "structure_is_from": "the Materials Project"}, {"formula": "CO2", "space_group": "Pa-3", "share_of_atoms": 0.237, "formation_energy_eV_per_atom": -1.384, "structure_is_from": "the Materials Project"}, {"formula": "C3H3O3N3", "space_group": "C2/c", "share_of_atoms": 0.21, "formation_energy_eV_per_atom": -0.711, "structure_is_from": "the Materials Project"}, {"formula": "C", "share_of_atoms": 0.132}, {"formula": "N2", "space_group": "P4_2/mnm", "share_of_atoms": 0.105, "formation_energy_eV_per_atom": -0.047, "structure_is_from": "the Materials Project"}], "energy_above_that_mixture_meV_per_atom": 652}, "measured": ["Measured at 295 K: a = 4.168 Å, b = 10.670 Å, c = 10.238 Å and β = 95.13° (Luo et al., Zeitschrift für Kristallographie - New Crystal Structures, 2023; COD 8107504). The relaxed volume is 7.0% smaller. In the measured cell, the relaxed fractional coordinates put every atom within 0.21 Å of its measured place.", "Measured: volume 11.93 Å³/atom (295 K, diffraction)."], "structure": {"cell": {"a": 4.271, "b": 10.503, "c": 9.555, "beta": 100.42}, "sites": [["K", "2e", 0.0406, 0.25, 0.3589], ["C", "2e", 0.2482, 0.25, 0.9032], ["C", "2e", 0.5651, 0.25, 0.6635], ["C", "4f", 0.3314, 0.1342, 0.8488], ["C", "4f", 0.4911, 0.1342, 0.7365], ["O", "2e", 0.661, 0.25, 0.5491], ["O", "4f", 0.0049, 0.1468, 0.0662], ["O", "4f", 0.2099, 0.5073, 0.3854], ["O", "4f", 0.4549, 0.5841, 0.7266], ["N", "2e", 0.0769, 0.25, 0.0187], ["N", "4f", 0.4177, 0.512, 0.3117], ["H", "4f", 0.2728, 0.0452, 0.895]], "relaxed_in": "r²SCAN+rVV10", "before_relaxation": {"source": "a measured one from the Crystallography Open Database", "space_group": "P2_1/m", "cell": {"a": 4.168, "b": 10.67, "c": 10.238, "beta": 95.13}, "sites": [["K", "2e", 0.0457, 0.25, 0.3708], ["C", "2e", 0.2692, 0.25, 0.9075], ["C", "2e", 0.5487, 0.25, 0.6636], ["C", "4f", 0.3435, 0.1366, 0.8519], ["C", "4f", 0.4871, 0.1373, 0.7363], ["O", "2e", 0.6265, 0.25, 0.5494], ["O", "4f", 0.0489, 0.1495, 0.0772], ["O", "4f", 0.2139, 0.5121, 0.3903], ["O", "4f", 0.4385, 0.5778, 0.7204], ["N", "2e", 0.1131, 0.25, 0.0284], ["N", "4f", 0.4263, 0.5164, 0.3152], ["H", "4f", 0.2971, 0.0614, 0.8921]]}}, "notes_on_the_results": {"notes": ["DFT reaches this structure both by itself and after a learned potential has taken the relaxation's first steps. No distortion of lower symmetry was looked for, except any that an order of spins or orbitals brings, so the crystal may be unstable against one.", "Its volume ends 7% smaller and its cell's c ends 7% shorter than in the measured structure from which it began.", "The relaxed crystal is itself among the listed phases, and the Materials Project or the COD lists a sample in its space group.", "No moments survive from a start with parallel spins.", "The band gap is direct, at the zone-boundary point k = (0.5, 0, −0.5). The conduction bands are as low at a point near k = (0.5, 0.33, −0.49), to within 0.01 eV. Here k is in the reciprocal axes of the conventional cell."]}, "run_times": {"relaxation_and_ground_state": ["The learned potential PET-MAD, first guess at the structure, which DFT may not use (38 atoms): 27 s on 4 vCPUs (Intel Xeon).", "r²SCAN+rVV10 single point, 3 runs (38 atoms): from 10 s (24 k-points, spin-polarised) to 15 s (96 k-points) on 16 vCPUs (AMD EPYC), summing to 39 s.", "r²SCAN+rVV10 relaxation, 4 runs (38 atoms): from 9 s (20 k-points, 3 steps) to 24 s (24 k-points, 11 steps) on 16 vCPUs (AMD EPYC), summing to 59 s.", "r²SCAN+rVV10 single point with band energies, 3 runs (38 atoms, 24 k-points): from 11 s (bands at 31 k-points) to 18 s (bands at 15 k-points) on 16 vCPUs (AMD EPYC), summing to 47 s.", "Together these used 40 vCPU-minutes."]}}